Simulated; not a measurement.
{"formula": "CuGaOS", "space_group": "P2_1/c", "property": "self-trapping of a carrier as a small polaron", "of": {"carrier": "hole"}, "method": {"name": "r²SCAN supercell at one k-point, searched from several distortions in PBEsol, with the carrier's self-interaction avoided by taking its energy from an orbital of the distorted, neutral cell and its forces from a run with a twentieth of it", "program": "VASP 6.6.1, with our DFT code for the permittivities", "known_error": "In 34 cases in oxides and halides, of which only three were free holes, it agreed with measurement on whether a carrier traps itself."}, "notes": ["A starting distortion around a single atom was calculated for Cu, S and O, and for no other element.", "The remaining notes are on the crystal's structure and ground state.", "r²SCAN puts Cu's and Ag's filled d levels too high, so such a compound's gap is typically 0.6 to 1.1 eV too narrow, and can close."], "structure": {"cell": {"a": 8.685, "b": 5.255, "c": 5.884, "beta": 86.36}, "sites": [["Cu", "4e", 0.0231, 0.2452, 0.4938], ["Ga", "4e", 0.3911, 0.0846, 0.6725], ["O", "4e", 0.468, 0.1907, 0.3785], ["S", "4e", 0.1461, 0.5139, 0.2384]], "relaxed_in": "r²SCAN", "starting_structure": "a calculated one from the Open Quantum Materials Database"}, "values": {"trapping_energy_eV": 0.0}, "ground_state": {"method": "r²SCAN", "program": "our DFT code", "energy_above_hull_meV_per_atom": 90, "magnetic_order": "none"}, "notes_on_the_results": {"notes": ["The supercell has 64 atoms, and its images lie 10.5 Å apart. In that cell, at one mean-value k-point, away from Γ, VASP relaxed six starting distortions with PBEsol, in which none bound the hole, and then the likeliest of them with r²SCAN. In r²SCAN, at that k-point, the undistorted cell's highest filled orbital is 68% on Cu and 30% on S, counting only what lies within spheres about the atoms.", "No self-trapped hole was found. From the likeliest starting structure it spread too far to count as localised in both functionals, even when the forces that it exerts on the atoms were artificially increased. So the trapping energy is given as 0. A large polaron, wider than the cell, isn't ruled out."]}, "run_times": {"this_property": ["Our DFT code, r²SCAN single point (16 atoms, 36 k-points): 6 s on 4 vCPUs (AMD EPYC 9R45).", "Our DFT code, r²SCAN DFPT permittivity and Born charges with their ground state (16 atoms, 32 k-points): 90 s on 16 vCPUs (AMD EPYC).", "Our DFT code, r²SCAN DFPT Γ-point phonons with their ground state (16 atoms, 32 k-points): 19 min on 16 vCPUs (Intel Xeon)."]}}